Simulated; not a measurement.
{"property": "core-level binding energies and their shifts (XPS)", "surface": "bare monoclinic ZrO₂(-111)", "species": "SiHMe3 (trimethylsilane), after a reaction on the surface. It is split into C3H9Si (bonded to the surface's O) and H (bonded to the surface's Zr). Within the adsorbate 1 Si–H bond opened.", "structure_from": "r²SCAN+rVV10 in our DFT code relaxed it, after a search with a learned potential. That search was for the whole adsorbate and met this product on the way, so other products may lie lower, and the barrier to it wasn't calculated. In that functional it lies at -1.43 eV from the clean slab and the free adsorbate.", "series": ["Core levels of the products of the adsorption of trimethylsilyl compounds, Me3SiX, on bare monoclinic ZrO₂(-111), changing the group X", "Core levels of the products of the adsorption of the methylsilanes on bare monoclinic ZrO₂(-111), changing the number of methyl groups", "Core levels of the products of the adsorption of SiHMe3 on bare oxides, changing the oxide", "Core levels of the products of the adsorption of SiHMe3 on monoclinic ZrO₂(-111), changing how the surface is ended"], "slab": "The slab was cut from the bulk crystal, with 3 trilayers, of which the lowest is held. Its back is bare and relaxed. Here its cell has 72 O, 36 Zr, Si, 10 H and 3 C in all, on 1.33 nm², which makes 0.75 of the added species per nm².", "definition": "A binding energy is the energy that takes one electron out of that atom's core shell, with the other electrons relaxed and the nuclei held, as in the main line of an X-ray photoelectron spectrum (XPS). It counts from the clean face's vacuum level, with the substrate's own lines held where they are on the clean face, as spectra are aligned in practice. A measured spectrum counts from the sample's Fermi level, and so lies several eV lower, so it's the distances between the lines here, the substrate's included, that compare with one. A shift is this line less the other, so that a positive one is a higher binding energy. Its initial-state part is the change in the depth of the shell's Kohn–Sham level without a hole, and its final-state part is the rest, which is negative where the hole is better screened. Satellites, multiplets and vibrations are left out.", "method": "Plane-wave PAW DFT in VASP 6.6.1, in r²SCAN, HSE06 and PBEsol, all on that one structure, with a cutoff of 450 eV, real-space projectors, Gaussian smearing of 0.05 eV, the Γ point, and the Coulomb kernel cut off across the vacuum. The PAW files are O, Zr_sv, Si_GW, H and C. Each energy is the difference of two self-consistent total energies, with and without the hole (ΔSCF). The hole is spherical and has no spin, and the rest of the core is frozen. The runs have no spin. The electron leaves the slab. Our own classical correction turns the thin slab, with a hole in every cell, into a thick solid with one hole. It treats the hole as a charge in a layered dielectric (after Komsa and Pasquarello, Phys. Rev. Lett. 110, 095505, 2013), whose permittivity is the slab's own answer to a field in r²SCAN. With a hole the bands' fillings are held, with few or no empty bands, so VASP's warnings of too few bands and of their order are expected. The energy is minimised until a step gains under 3 meV, or for at most 16 steps (twice, if those still gain over 30), in PBEsol from the ground state's orbitals, and then in each other functional from the last one's. That aims at the state which grows out of the ground state, though where the hole pulls an empty level down, electrons can drift into it. Charges are Bader's, from critic2, and count the hole's own. They're only a rough guide to a shift, since a hole makes its atom's basin swell, and the border between two atoms of one element moves easily. So a species' gain of Bader electrons overstates what the hole draws from the slab, most of all where its atom is bonded to the surface. A bond here is a distance within about 0.4 Å of the sum of two covalent radii. For H that is 0.3 Å, so a line's fragment may be named without an H that bridges to the surface.", "scale": "The calculation gives only differences, so each functional is made to match one measured line of each element, which no shift depends on: Si 2p3/2 at 107.1 eV in SiH4 gas (our estimate from the 107.3 eV that Ozaki et al., 2016 give for Si 2p, which we take for the doublet's centre); C 1s at 290.84 eV in CH4 gas (as given by Wang and Chong, 2025); O 1s at 539.9 eV in H2O gas (as given by Ozaki et al., 2016); Zr 3d5/2 at 178.8 eV from the Fermi level in zirconium (as given by the X-Ray Data Booklet), with HSE06 made to match r²SCAN on ZrCl4 gas instead. ", "known_errors": "Our lab check was on OH, water and small molecules on oxides, half of them on TiO₂. r²SCAN missed 14 measured shifts between two lines of one element in one sample by 0.30 eV on average, or 11% of their mean size (HSE06 by 0.31 eV and PBEsol by 0.29 eV), and by 1.1 at most, and had the right sign in 14 of the 14 of 0.2 eV or more. It missed 4 distances between lines of unlike elements by 0.34 eV on average, or 0.16% (HSE06 by 0.26 eV and PBEsol by 0.53 eV), and by 0.5 at most. That met our own marks. It had no case like this one, with such a species on this sort of substrate, so these values' errors may be larger. A transition metal's own line in a compound is less sure: r²SCAN missed 6 measured shifts of Ti, Cr, Fe and Co between gases by 0.45 eV on average, or 18% (HSE06 by 0.30 eV). The scale of Zr is set in a metallic crystal, and carries over to other materials less well. On such scales r²SCAN's binding energies of gases were off from measurements by -0.1 to +0.1 eV for Sn, -1.2 to -0.3 eV for Ti, -1.1 to -0.3 eV for Cr, +0.3 to +0.4 eV for Fe and +0.2 to +0.9 eV for Co (at most 0.3%), and no other element was tested. A distance between such a line and another element's has that error too, and shifts between like compounds should be surer. On the molecules by which we chose the PAW files, r²SCAN's shifts differed on average from those of all-electron PySCF, whose whole core relaxes, by 0.18 eV for Si (7%; 6 molecules; 0.11 eV in the final-state part alone), 0.05 eV for C (1%; 10 molecules; 0.03 eV in the final-state part alone), 0.03 eV for O (2%; 8 molecules; 0.05 eV in the final-state part alone) and 0.05 eV for Zr (2%; 4 molecules; 0.05 eV in the final-state part alone). In tests on a few insulators and semiconductors, a line moved by 0.03 eV on average and 0.16 at most with the holes twice as far apart, at the same coverage (21 holes, in PBEsol); by 0.03 eV on average and 0.10 at most with a thicker slab (9 holes, in PBEsol); by 0.01 eV on average and 0.08 at most with a finer k-mesh (15 holes, in PBEsol); by 0.03 eV on average and 0.13 at most with a cutoff of 600 eV and exact projectors (9 holes, in r²SCAN). Between our thin slabs of one compound, the distance of the substrate's own lines from each other varies by up to about 0.4 eV (0.7 in SrTiO₃). No shift of a surface species from a free molecule was checked against measurements, and such a one also has the error of the face's vacuum level. The lines are for this coverage, and include the field of the species in the other cells. In three PBEsol tests outside metals, a quarter of the coverage moved a line by 0.14 to 0.37 eV, or 14 to 27% of the species' change to the vacuum level. A line also depends on its structure: bonds 0.02 Å shorter moved one molecule's Hf 4f by 0.22 eV.", "substrate": {"about": "Its own lines are of a hole on one atom near the clean slab's middle, which is only 4 Å under its outermost atoms, moved by their initial-state shifts to the mean of that element's atoms there.", "binding_energy_eV": {"Zr 3d5/2": {"r²SCAN": 186.73, "HSE06": 186.76, "PBEsol": 186.43}, "O 1s": {"r²SCAN": 535.15, "HSE06": 535.18, "PBEsol": 535.34}}, "standard_deviation_of_those_atoms'_levels_in_r²SCAN_eV": {"Zr": 0.09, "O": 0.29}, "electronic_permittivity_in_the_slab's_middle_in_r²SCAN": 4.9, "change_of_the_vacuum_level_from_the_clean_face's_in_r²SCAN_eV": -0.45}, "lines": [{"line": "Si 2p3/2", "atom": "Si1", "which_is": "Si in C3H9Si, bonded to 3 C, and to O of the surface", "atoms_like_it_with_itself": 1, "bond_lengths_ang": {"C": [1.86, 1.87, 1.87], "surface O": [1.66]}, "height_over_the_clean_face's_outermost_heavy_atom_ang": 1.7, "binding_energy_eV": {"r²SCAN": 105.99, "HSE06": 106.05, "PBEsol": 105.94}, "shifts": [{"from": "free SiHMe3's Si bonded to H and 3 C", "eV": {"r²SCAN": 0.02, "HSE06": 0.06, "PBEsol": -0.05}, "initial-state_part_in_r²SCAN_eV": 1.15, "final-state_part_in_r²SCAN_eV": -1.13}], "in_r²SCAN": {"bader_charge_without_and_with_the_hole_e": [2.9, 2.25], "species'_gain_of_bader_electrons_with_the_hole": 0.24, "correction_for_the_hole's_images_already_included_eV": 2.65}}, {"line": "C 1s", "atom": "C2", "which_is": "C in C3H9Si, bonded to 3 H and Si", "atoms_like_it_with_itself": 3, "bond_lengths_ang": {"H": [1.09, 1.09, 1.1], "Si": [1.87]}, "height_over_the_clean_face's_outermost_heavy_atom_ang": 1.9, "binding_energy_eV": {"r²SCAN": 289.23, "HSE06": 289.29, "PBEsol": 289.24}, "shifts": [{"from": "free SiHMe3's C bonded to 3 H and Si", "eV": {"r²SCAN": -0.69, "HSE06": -0.64, "PBEsol": -0.75}, "initial-state_part_in_r²SCAN_eV": 0.61, "final-state_part_in_r²SCAN_eV": -1.3}], "in_r²SCAN": {"bader_charge_without_and_with_the_hole_e": [-0.79, -1.41], "species'_gain_of_bader_electrons_with_the_hole": 0.12, "range_of_the_like_atoms'_initial-state_shifts_from_this_one_eV": [-0.14, 0.17], "correction_for_the_hole's_images_already_included_eV": 2.65}}, {"line": "O 1s", "atom": "O3", "which_is": "surface O bonded to 2 Zr, and to Si of the species", "atoms_like_it_with_itself": 1, "bond_lengths_ang": {"Zr": [2.16, 2.2], "species Si": [1.66]}, "height_over_the_clean_face's_outermost_heavy_atom_ang": 0.1, "binding_energy_eV": {"r²SCAN": 536.06, "HSE06": 536.07, "PBEsol": 536.15}, "shifts": [{"from": "the substrate's own line", "eV": {"r²SCAN": 0.91, "HSE06": 0.9, "PBEsol": 0.81}, "initial-state_part_in_r²SCAN_eV": 0.21, "final-state_part_in_r²SCAN_eV": 0.7}], "in_r²SCAN": {"bader_charge_without_and_with_the_hole_e": [-1.5, -0.89], "correction_for_the_hole's_images_already_included_eV": 2.41}}, {"line": "Zr 3d5/2", "atom": "Zr4", "which_is": "surface Zr bonded to H and 6 O", "atoms_like_it_with_itself": 1, "bond_lengths_ang": {"H": [1.99], "O": [2.06, 2.15, 2.18, 2.19, 2.23, 2.24]}, "height_over_the_clean_face's_outermost_heavy_atom_ang": -1.3, "binding_energy_eV": {"r²SCAN": 186.42, "HSE06": 186.41, "PBEsol": 186.13}, "shifts": [{"from": "the substrate's own line", "eV": {"r²SCAN": -0.31, "HSE06": -0.36, "PBEsol": -0.29}, "initial-state_part_in_r²SCAN_eV": -0.27, "final-state_part_in_r²SCAN_eV": -0.04}], "in_r²SCAN": {"bader_charge_without_and_with_the_hole_e": [2.56, 2.56], "correction_for_the_hole's_images_already_included_eV": 2.2}}], "agreement_of_the_functionals": {"shifts_whose_sign_they_agree_on": 3, "shifts_whose_sign_they_disagree_on": 0, "other_shifts_within_0.1_eV_of_zero_in_one_or_more": 1, "their_mean_span": "0.10 eV, or 20% of the shifts' mean size"}, "clean_face's_top_atoms'_binding_energies_in_r²SCAN_eV": ["O bonded to 2 Zr, 0.0 Å deep: 534.21", "Zr bonded to 6 O, 1.4 Å deep: 186.75", "O bonded to 3 Zr, 0.4 Å deep: 534.88", "Zr bonded to 7 O, 1.4 Å deep: 186.50", "O bonded to 4 Zr, 2.1 Å deep: 535.05", "O bonded to 3 Zr, 0.9 Å deep: 534.73", "O bonded to 3 Zr, 2.5 Å deep: 534.99"], "structure": {"about": "In Å, with z along the outward normal. The atoms with lines are numbered, and the rest of the species and the slab's nearest atoms follow.", "cell_ang": [[11.97, 0.0, 0.0], [-4.981, 11.115, 0.0], [0.0, 0.0, 23.0]], "atoms": ["Si1 0.00 0.00 0.00", "C2 -0.80 -1.68 0.21", "O3 0.23 0.35 -1.61", "Zr4 1.30 -3.72 -3.04", "H -1.85 -1.65 -0.08", "H -0.76 -2.01 1.25", "H -0.26 -2.43 -0.38", "C -1.17 1.33 0.61", "H -2.15 1.29 0.12", "H -0.76 2.33 0.48", "H -1.38 1.20 1.68", "C 1.63 0.09 0.88", "H 2.11 1.06 0.73", "H 1.52 -0.08 1.95", "H 2.31 -0.68 0.49", "H 1.74 -2.42 -1.59", "O -0.63 -4.23 -2.53", "O 2.55 -2.20 -3.91", "Zr 1.44 -0.43 -3.22", "O 1.69 -5.77 -3.63", "O 3.30 -4.27 -2.35", "Zr -1.36 1.45 -2.68", "O 0.88 -3.88 -5.23", "O 0.02 -1.90 -3.31", "O -2.50 -0.43 -2.25", "O -0.29 0.75 -4.17", "O 3.25 -0.36 -2.17", "O 0.05 3.04 -2.52", "Zr -1.90 -2.53 -2.90", "O 2.54 -7.82 -2.18", "O 2.36 1.58 -3.64", "Zr 4.34 -2.33 -2.55", "Zr 2.18 -2.28 -6.01", "Zr 2.01 -5.72 -5.73", "O -3.11 -4.10 -2.17", "O 3.32 -4.15 -5.91", "Zr 3.77 -6.25 -2.87"]}, "run_times": ["the ground state of a slab in VASP, in PBEsol and then r²SCAN and then HSE06, with its answer to a field (122 atoms): 2,831 s on 16 vCPUs (AMD EPYC).", "a core hole of a slab in VASP, in PBEsol and then r²SCAN and then HSE06, 4 runs (122 atoms): 1,413 to 2,207 s each on 16 vCPUs (AMD EPYC, Intel Xeon)."]}